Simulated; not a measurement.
{"formula": "Hf2InB", "space_group": "R-3m", "property": "electric field gradients and quadrupole couplings", "method": {"name": "r²SCAN", "program": "dft", "known_error": "In our tests on 74 crystals, 83 quadrupole couplings of various elements lay typically 10% from the measured ones, and within 25% four times in five, though small ones can be far off."}, "notes": ["The gradients are for atoms at rest. Vzz is the tensor's principal value of largest size. A coupling is the size of eQVzz/h, for the isotope's tabulated quadrupole moment Q (Stone, IAEA, INDC(NDS)-0833, 2021).", "Spin–orbit coupling is left out, which can move the gradients at and beside Hf and In. In our tests it moved some heavy elements' by next to nothing, and Bi's in Bi₂Se₃ by over half."], "caution": "Some of these results are doubtful; see the notes after them.", "values": {"sites": {"Hf": {"Vzz_1e21_V_per_m2": 12.2, "asymmetry": 0.0, "isotope": "177Hf", "quadrupole_coupling_size_MHz": 992, "highest_NQR_line_MHz": 212}, "In": {"Vzz_1e21_V_per_m2": -28.1, "asymmetry": 0.0, "Vzz_axis": "along c", "isotope": "115In", "quadrupole_coupling_size_MHz": 525, "highest_NQR_line_MHz": 87.5}, "B": {"Vzz_1e21_V_per_m2": 0.14, "asymmetry": 0.0, "isotope": "11B", "quadrupole_coupling_size_MHz": 0.139, "highest_NQR_line_MHz": 0.069}}}, "structure": {"cell": {"a": 3.403, "c": 22.599}, "sites": [["Hf", "6c", 0, 0, 0.2228], ["In", "3a", 0, 0, 0], ["B", "3b", 0, 0, 0.5]], "relaxed_in": "r²SCAN", "starting_structure": "a calculated one from the Alexandria database"}, "ground_state": {"method": "r²SCAN", "program": "dft", "energy_above_hull_meV_per_atom": 63, "magnetic_order": "none"}, "notes_on_the_results": {"notes": ["By Löwdin's projections, In's p orbital along the axis of Vzz holds 1.05 electrons, and the two across it 0.62 each on average. These counts move charge from anions to cations, so they compare only between sites with like neighbours, and to about 0.03 electron. In our tests such counts followed large changes of a gradient, but not always those of about 10%.", "At Hf and B, a coarser mesh of k-points may change the gradient by up to a quarter, or by 0.04 × 10²¹ V/m² where it is small."]}, "run_times": {"this_property": ["r²SCAN single point with electric field gradients (4 atoms, 17,150 k-points): 23 s on 16 vCPUs (AMD EPYC).", "r²SCAN single point with electric field gradients (4 atoms, 5,776 k-points): 36 s on 4 vCPUs (AMD EPYC).", "r²SCAN single point (4 atoms, 3,200 k-points): 30 s on 4 vCPUs (AMD EPYC).", "Together these used 11 vCPU-minutes."]}}